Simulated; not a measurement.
{"formula": "Gd3YFe4O12", "space_group": "Pm", "property": "effective masses", "method": {"name": "r²SCAN+U without spin–orbit coupling or phonons, as the bare bands' conductivity masses, averaged over each edge's carriers at 300 K", "program": "The DFT code and BoltzTraP2 26.3.1"}, "notes": ["A carrier's mass is the harmonic mean over directions.", "The distance to the next band is the least at one k-point, among the states within 0.1 eV of the edge.", "A density-of-states mass is that of one band with both spins which would hold as many carriers.", "Spin–orbit coupling on its heavy atoms can change the masses markedly.", "The moments are held in their order, which a real crystal may have lost at 300 K. Another order, even of nearly the same energy, can halve or double a heavy mass.", "These masses can depend strongly on the U, and with the same U two codes differed by a quarter in one of our tests. Real carriers in such a crystal may hop as small polarons, which are left out.", "Coordinates of k are in the reciprocal axes of the conventional cell.", "The remaining notes are on the crystal's structure and ground state.", "In our tests on oxides, the gap in r²SCAN with a U missed measured ones by 0.5 eV on average, and was about as often too wide as too narrow.", "r²SCAN+U can choose the wrong magnetic order, or give one to a crystal that really has none."], "caution": "Some of these results are doubtful; see the notes after them.", "values": {"electron_mass_mₑ": 4.9, "electron_masses_by_direction_mₑ": {"along c": 2.6, "along a": 8.1, "along b": 9.3}, "electron_density_of_states_mass_mₑ": 3.8, "effective_density_of_conduction_states_at_300_K_per_cm3": 1.8e+20, "conduction_bottom_at": "zone-boundary point k = (0.5, 0.5, 0)", "distance_to_the_next_conduction_band_of_its_spin_eV": 0.01, "distance_to_the_conduction_bottom_of_the_other_spin_eV": 0.01, "hole_mass_mₑ": 2.4, "hole_masses_by_direction_mₑ": {"at 9° from c": 2.2, "at 9° from the normal to the bc plane": 2.4, "along b": 2.5}, "hole_density_of_states_mass_mₑ": 2.7, "effective_density_of_valence_states_at_300_K_per_cm3": 1.1e+20, "valence_top_at": "zone-boundary point k = (0.5, 0.5, 0)", "distance_to_the_next_valence_band_of_its_spin_eV": 0.0, "distance_to_the_valence_top_of_the_other_spin_eV": 0.0}, "structure": {"cell": {"a": 5.332, "b": 7.671, "c": 5.615, "beta": 90.03}, "sites": [["Gd", "1a", 0, 0, 0], ["Gd", "1a", 0.4654, 0, 0.4983], ["Gd", "1b", 0.4998, 0.5, 0.6281], ["Y", "1b", 0.9647, 0.5, 0.1306], ["Fe", "2c", 0.4826, 0.2511, 0.0634], ["Fe", "2c", 0.9833, 0.2508, 0.5641], ["O", "1a", 0.5866, 0, 0.0972], ["O", "1a", 0.8786, 0, 0.599], ["O", "1b", 0.0876, 0.5, 0.5234], ["O", "1b", 0.3709, 0.5, 0.0278], ["O", "2c", 0.1794, 0.1962, 0.2621], ["O", "2c", 0.2883, 0.1965, 0.7608], ["O", "2c", 0.6809, 0.3057, 0.3633], ["O", "2c", 0.7891, 0.3072, 0.8676]], "relaxed_in": "r²SCAN+U (U = 2.5 eV on Fe)", "starting_structure": "a calculated one from the Materials Project"}, "ground_state": {"method": "r²SCAN+U", "program": "dft", "energy_above_hull_meV_per_atom": 1, "magnetic_order": "ferrimagnetic", "kind_of_order_is_decided_in_this_method": false}, "notes_on_the_results": {"notes": ["The remaining notes are on the crystal's structure and ground state.", "The magnetic order is undecided, since the lowest states are too close to rank with confidence."], "on_the_method": {"known_error": "We have no test on magnets or on bands as narrow as its electrons', whose masses depend strongly on the functional and the U, and whose real carriers often hop as small polarons."}}, "run_times": {"this_property": ["r²SCAN+U single point with band energies, 5 runs (20 atoms, 180 k-points, spin-polarised): from 54 s (bands at 288 k-points) to 2.6 min (bands at 320 k-points) on 16 vCPUs, summing to 8.8 min.", "BoltzTraP2, band interpolation and Boltzmann transport (20 atoms, 20 bands, 645 irreducible k-points): 22 s on 4 vCPUs (Intel Xeon).", "Together these used 2.4 vCPU-hours."]}}